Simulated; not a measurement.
{"series": "on several surfaces: HCOOH replaces a surface NH₂ with O₂CH, releasing NH₃", "what_changes": "the surface", "about": "These values are gathered from the members' own records, and the series may have further members that aren't given here. A pair of members is compared in the methods that have both. The methods disagree on it if two put it in opposite orders, each by more than any stated margin, and it's otherwise too close to tell if one is within that margin. Signs are counted likewise. A percentage is null where the mean size is within the margin. Agreement between methods doesn't show that they're right.", "quantities": [{"quantity": "the barrier from the lowest earlier minimum on the surface to the saddle, in eV", "methods_and_checks": [{"for": ["AlN(10-10), with one NH₂ on each top Al and one H on each top N", "GaN(10-10), with one NH₂ on each top Ga and one H on each top N", "Si(100)-(2×1), with one NH₂ and one H on each dimer, and every NH₂ on the same side of the row", "amorphous Si₂N₂O with 1.7 NH₂, 3.4 OH and 3.4 NH per nm²", "amorphous Si₃N₄ with 4.3 NH₂ and 4.3 NH per nm²", "β-Si₃N₄(0001) with 6.0 NH₂ and 6.0 NH per nm²"], "about": "Plane-wave PAW DFT on slabs in VASP 6.6.1, with no zero-point terms. A learned potential proposed the structures, r²SCAN+rVV10 converged them, and any other method is a single point on those. This sort of step hasn't been checked against measurements. Where 17 of our saddles' energies from the gas were set against experiments, mostly for small molecules on silicon and metals, r²SCAN+rVV10 was off by 0.38 eV on average (70% of their mean size), and too low in 16. On the same structures the error was 0.30 eV (55%) in rev-vdW-DF2, 0.28 eV (51%) in RPBE. These checks, and any counts of repeated searches, are from calculations in our DFT code, another code. On our DFT code's structures for 81 cases, VASP's barriers and energies differed from that code's by a mean 0.016 eV in r²SCAN+rVV10 (1.4% of their mean size), by 0.009 eV or less in HSE06-D3(BJ) and RPBE (under 1%), and by 0.031 eV in rev-vdW-DF2 (3%). In the 38 quickest of 64 cases that were repeated whole, r²SCAN+rVV10's values differed by a median 0.013 eV (1%). But three of those searches ended with another path or site, and had values up to fourfold, or 1.5 eV, apart. RPBE has no dispersion term, so can put a state that dispersion binds, as it does a large adsorbed molecule, far too high. The methods' agreement is therefore also counted without it."}, {"for": ["α-cristobalite SiO₂(101) with 4.9 NH₂ per nm²"], "about": "Plane-wave PAW DFT on slabs in VASP 6.6.1, with no zero-point terms. A learned potential proposed the structures, r²SCAN+rVV10 converged them, and any other method is a single point on those. This sort of step hasn't been checked against measurements. Where 17 of our saddles' energies from the gas were set against experiments, mostly for small molecules on silicon and metals, r²SCAN+rVV10 was off by 0.38 eV on average (70% of their mean size), and too low in 16. On the same structures the error was 0.30 eV (55%) in rev-vdW-DF2, 0.28 eV (51%) in RPBE. These checks, and any counts of repeated searches, are from calculations in our DFT code, another code. On our DFT code's structures for 81 cases, VASP's barriers and energies differed from that code's by a mean 0.016 eV in r²SCAN+rVV10 (1.4% of their mean size), by 0.009 eV or less in HSE06-D3(BJ) and RPBE (under 1%), and by 0.031 eV in rev-vdW-DF2 (3%). In the 38 quickest of 64 cases that were repeated whole, r²SCAN+rVV10's values differed by a median 0.013 eV (1%). But three of those searches ended with another path or site, and had values up to fourfold, or 1.5 eV, apart. RPBE has no dispersion term, so can put a state that dispersion binds, as it does a large adsorbed molecule, far too high. The methods' agreement is therefore also counted without it. A value “on a cluster” is a hybrid's on the slab, corrected to the named method on a cluster that is cut from it, and so isn't independent of that hybrid's."}], "members": [{"member": "AlN(10-10), with one NH₂ on each top Al and one H on each top N", "note": "Its own record lists a doubt. Its path starts with one bond already parted, for which no saddle was located.", "r²SCAN+rVV10": 0.61, "HSE06-D3(BJ)": 0.64, "rev-vdW-DF2": 0.6, "RPBE": 0.85}, {"member": "GaN(10-10), with one NH₂ on each top Ga and one H on each top N", "note": "Only a later part of the step has a saddle."}, {"member": "Si(100)-(2×1), with one NH₂ and one H on each dimer, and every NH₂ on the same side of the row", "note": "Only a part of the step has a saddle."}, {"member": "amorphous Si₂N₂O with 1.7 NH₂, 3.4 OH and 3.4 NH per nm²", "note": "It lies at whichever site of one amorphous patch its own search chose, so a difference from another member can be that of their sites.", "r²SCAN+rVV10": 0.69, "HSE06-D3(BJ)": 0.8, "rev-vdW-DF2": 0.79, "RPBE": 0.97}, {"member": "amorphous Si₃N₄ with 4.3 NH₂ and 4.3 NH per nm²", "note": "It lies at whichever site of one amorphous patch its own search chose, so a difference from another member can be that of their sites.", "r²SCAN+rVV10": 0.94, "HSE06-D3(BJ)": 1.01, "rev-vdW-DF2": 0.92, "RPBE": 0.97}, {"member": "α-cristobalite SiO₂(101) with 4.9 NH₂ per nm²", "r²SCAN+rVV10": 0.9, "CCSD(T) on a cluster": 0.94, "HSE06-D3(BJ)": 1.01, "rev-vdW-DF2": 1.02, "RPBE": 1.19, "ωB97M-V on a cluster": 0.92}, {"member": "β-Si₃N₄(0001) with 6.0 NH₂ and 6.0 NH per nm²", "note": "Its own record lists a doubt.", "r²SCAN+rVV10": 1.7, "HSE06-D3(BJ)": 1.81, "rev-vdW-DF2": 1.69, "RPBE": 2.03}], "agreement": {"margin": 0.03, "all methods but RPBE and CCSD(T) on a cluster and ωB97M-V on a cluster": {"on_each_member's_sign": {"agree": 5, "disagree": 0}, "on_each_pair's_order": {"agree": 9, "disagree": 1}}, "all methods": {"on_each_member's_sign": {"agree": 5, "disagree": 0}, "on_each_pair's_order": {"agree": 8, "disagree": 1, "too_close_to_tell": 1}}, "HSE06-D3(BJ) against r²SCAN+rVV10": {"on_each_member's_sign": {"agree": 5, "disagree": 0}, "on_each_pair's_order": {"agree": 9, "disagree": 0, "too_close_to_tell": 1}, "mean_difference": 0.086, "mean_absolute_difference_as_percent_of_the_mean_size": 8.9, "mean_absolute_difference_in_changes_between_members_as_percent_of_their_mean_size": 8.2}, "rev-vdW-DF2 against r²SCAN+rVV10": {"on_each_member's_sign": {"agree": 5, "disagree": 0}, "on_each_pair's_order": {"agree": 9, "disagree": 1}, "mean_difference": 0.036, "mean_absolute_difference_as_percent_of_the_mean_size": 5.4, "mean_absolute_difference_in_changes_between_members_as_percent_of_their_mean_size": 16.0}, "RPBE against r²SCAN+rVV10": {"on_each_member's_sign": {"agree": 5, "disagree": 0}, "on_each_pair's_order": {"agree": 8, "disagree": 1, "too_close_to_tell": 1}, "mean_difference": 0.234, "mean_absolute_difference_as_percent_of_the_mean_size": 24.2, "mean_absolute_difference_in_changes_between_members_as_percent_of_their_mean_size": 26.7}}}, {"quantity": "the largest rise on the whole way from the reactants to the products, any desorption included, in eV", "methods_and_checks": [{"for": ["AlN(10-10), with one NH₂ on each top Al and one H on each top N", "GaN(10-10), with one NH₂ on each top Ga and one H on each top N", "Si(100)-(2×1), with one NH₂ and one H on each dimer, and every NH₂ on the same side of the row", "amorphous Si₂N₂O with 1.7 NH₂, 3.4 OH and 3.4 NH per nm²", "amorphous Si₃N₄ with 4.3 NH₂ and 4.3 NH per nm²", "β-Si₃N₄(0001) with 6.0 NH₂ and 6.0 NH per nm²"], "about": "Plane-wave PAW DFT on slabs in VASP 6.6.1, with no zero-point terms. A learned potential proposed the structures, r²SCAN+rVV10 converged them, and any other method is a single point on those. This sort of step hasn't been checked against measurements. Where 17 of our saddles' energies from the gas were set against experiments, mostly for small molecules on silicon and metals, r²SCAN+rVV10 was off by 0.38 eV on average (70% of their mean size), and too low in 16. On the same structures the error was 0.30 eV (55%) in rev-vdW-DF2, 0.28 eV (51%) in RPBE. These checks, and any counts of repeated searches, are from calculations in our DFT code, another code. On our DFT code's structures for 81 cases, VASP's barriers and energies differed from that code's by a mean 0.016 eV in r²SCAN+rVV10 (1.4% of their mean size), by 0.009 eV or less in HSE06-D3(BJ) and RPBE (under 1%), and by 0.031 eV in rev-vdW-DF2 (3%). In the 38 quickest of 64 cases that were repeated whole, r²SCAN+rVV10's values differed by a median 0.013 eV (1%). But three of those searches ended with another path or site, and had values up to fourfold, or 1.5 eV, apart. RPBE has no dispersion term, so can put a state that dispersion binds, as it does a large adsorbed molecule, far too high. The methods' agreement is therefore also counted without it."}, {"for": ["α-cristobalite SiO₂(101) with 4.9 NH₂ per nm²"], "about": "Plane-wave PAW DFT on slabs in VASP 6.6.1, with no zero-point terms. A learned potential proposed the structures, r²SCAN+rVV10 converged them, and any other method is a single point on those. This sort of step hasn't been checked against measurements. Where 17 of our saddles' energies from the gas were set against experiments, mostly for small molecules on silicon and metals, r²SCAN+rVV10 was off by 0.38 eV on average (70% of their mean size), and too low in 16. On the same structures the error was 0.30 eV (55%) in rev-vdW-DF2, 0.28 eV (51%) in RPBE. These checks, and any counts of repeated searches, are from calculations in our DFT code, another code. On our DFT code's structures for 81 cases, VASP's barriers and energies differed from that code's by a mean 0.016 eV in r²SCAN+rVV10 (1.4% of their mean size), by 0.009 eV or less in HSE06-D3(BJ) and RPBE (under 1%), and by 0.031 eV in rev-vdW-DF2 (3%). In the 38 quickest of 64 cases that were repeated whole, r²SCAN+rVV10's values differed by a median 0.013 eV (1%). But three of those searches ended with another path or site, and had values up to fourfold, or 1.5 eV, apart. RPBE has no dispersion term, so can put a state that dispersion binds, as it does a large adsorbed molecule, far too high. The methods' agreement is therefore also counted without it. A value “on a cluster” is a hybrid's on the slab, corrected to the named method on a cluster that is cut from it, and so isn't independent of that hybrid's."}], "members": [{"member": "AlN(10-10), with one NH₂ on each top Al and one H on each top N", "note": "Its own record lists a doubt. Its path starts with one bond already parted, for which no saddle was located.", "r²SCAN+rVV10": 0.61, "HSE06-D3(BJ)": 0.64, "rev-vdW-DF2": 0.6, "RPBE": 0.85}, {"member": "GaN(10-10), with one NH₂ on each top Ga and one H on each top N", "note": "Only a later part of the step has a saddle."}, {"member": "Si(100)-(2×1), with one NH₂ and one H on each dimer, and every NH₂ on the same side of the row", "note": "Its own record lists a doubt.", "r²SCAN+rVV10": 0.33, "HSE06-D3(BJ)": 0.33, "rev-vdW-DF2": 0.31, "RPBE": 0.55}, {"member": "amorphous Si₂N₂O with 1.7 NH₂, 3.4 OH and 3.4 NH per nm²", "note": "It lies at whichever site of one amorphous patch its own search chose, so a difference from another member can be that of their sites.", "r²SCAN+rVV10": 0.69, "HSE06-D3(BJ)": 0.8, "rev-vdW-DF2": 0.79, "RPBE": 0.97}, {"member": "amorphous Si₃N₄ with 4.3 NH₂ and 4.3 NH per nm²", "note": "It lies at whichever site of one amorphous patch its own search chose, so a difference from another member can be that of their sites.", "r²SCAN+rVV10": 0.94, "HSE06-D3(BJ)": 1.01, "rev-vdW-DF2": 0.92, "RPBE": 0.97}, {"member": "α-cristobalite SiO₂(101) with 4.9 NH₂ per nm²", "r²SCAN+rVV10": 0.9, "CCSD(T) on a cluster": 0.94, "HSE06-D3(BJ)": 1.01, "rev-vdW-DF2": 1.02, "RPBE": 1.19, "ωB97M-V on a cluster": 0.92}, {"member": "β-Si₃N₄(0001) with 6.0 NH₂ and 6.0 NH per nm²", "note": "Its own record lists a doubt.", "r²SCAN+rVV10": 1.7, "HSE06-D3(BJ)": 1.81, "rev-vdW-DF2": 1.69, "RPBE": 2.03}], "agreement": {"margin": 0.03, "all methods but RPBE and CCSD(T) on a cluster and ωB97M-V on a cluster": {"on_each_member's_sign": {"agree": 6, "disagree": 0}, "on_each_pair's_order": {"agree": 14, "disagree": 1}}, "all methods": {"on_each_member's_sign": {"agree": 6, "disagree": 0}, "on_each_pair's_order": {"agree": 13, "disagree": 1, "too_close_to_tell": 1}}, "HSE06-D3(BJ) against r²SCAN+rVV10": {"on_each_member's_sign": {"agree": 6, "disagree": 0}, "on_each_pair's_order": {"agree": 14, "disagree": 0, "too_close_to_tell": 1}, "mean_difference": 0.0717, "mean_absolute_difference_as_percent_of_the_mean_size": 8.3, "mean_absolute_difference_in_changes_between_members_as_percent_of_their_mean_size": 10.3}, "rev-vdW-DF2 against r²SCAN+rVV10": {"on_each_member's_sign": {"agree": 6, "disagree": 0}, "on_each_pair's_order": {"agree": 14, "disagree": 1}, "mean_difference": 0.0267, "mean_absolute_difference_as_percent_of_the_mean_size": 5.4, "mean_absolute_difference_in_changes_between_members_as_percent_of_their_mean_size": 13.2}, "RPBE against r²SCAN+rVV10": {"on_each_member's_sign": {"agree": 6, "disagree": 0}, "on_each_pair's_order": {"agree": 13, "disagree": 1, "too_close_to_tell": 1}, "mean_difference": 0.232, "mean_absolute_difference_as_percent_of_the_mean_size": 26.9, "mean_absolute_difference_in_changes_between_members_as_percent_of_their_mean_size": 21.7}}}, {"quantity": "the saddle's energy from the gas, in eV", "methods_and_checks": [{"for": ["AlN(10-10), with one NH₂ on each top Al and one H on each top N", "GaN(10-10), with one NH₂ on each top Ga and one H on each top N", "Si(100)-(2×1), with one NH₂ and one H on each dimer, and every NH₂ on the same side of the row", "amorphous Si₂N₂O with 1.7 NH₂, 3.4 OH and 3.4 NH per nm²", "amorphous Si₃N₄ with 4.3 NH₂ and 4.3 NH per nm²", "β-Si₃N₄(0001) with 6.0 NH₂ and 6.0 NH per nm²"], "about": "Plane-wave PAW DFT on slabs in VASP 6.6.1, with no zero-point terms. A learned potential proposed the structures, r²SCAN+rVV10 converged them, and any other method is a single point on those. This sort of step hasn't been checked against measurements. Where 17 of our saddles' energies from the gas were set against experiments, mostly for small molecules on silicon and metals, r²SCAN+rVV10 was off by 0.38 eV on average (70% of their mean size), and too low in 16. On the same structures the error was 0.30 eV (55%) in rev-vdW-DF2, 0.28 eV (51%) in RPBE. These checks, and any counts of repeated searches, are from calculations in our DFT code, another code. On our DFT code's structures for 81 cases, VASP's barriers and energies differed from that code's by a mean 0.016 eV in r²SCAN+rVV10 (1.4% of their mean size), by 0.009 eV or less in HSE06-D3(BJ) and RPBE (under 1%), and by 0.031 eV in rev-vdW-DF2 (3%). In the 38 quickest of 64 cases that were repeated whole, r²SCAN+rVV10's values differed by a median 0.013 eV (1%). But three of those searches ended with another path or site, and had values up to fourfold, or 1.5 eV, apart. RPBE has no dispersion term, so can put a state that dispersion binds, as it does a large adsorbed molecule, far too high. The methods' agreement is therefore also counted without it."}, {"for": ["α-cristobalite SiO₂(101) with 4.9 NH₂ per nm²"], "about": "Plane-wave PAW DFT on slabs in VASP 6.6.1, with no zero-point terms. A learned potential proposed the structures, r²SCAN+rVV10 converged them, and any other method is a single point on those. This sort of step hasn't been checked against measurements. Where 17 of our saddles' energies from the gas were set against experiments, mostly for small molecules on silicon and metals, r²SCAN+rVV10 was off by 0.38 eV on average (70% of their mean size), and too low in 16. On the same structures the error was 0.30 eV (55%) in rev-vdW-DF2, 0.28 eV (51%) in RPBE. These checks, and any counts of repeated searches, are from calculations in our DFT code, another code. On our DFT code's structures for 81 cases, VASP's barriers and energies differed from that code's by a mean 0.016 eV in r²SCAN+rVV10 (1.4% of their mean size), by 0.009 eV or less in HSE06-D3(BJ) and RPBE (under 1%), and by 0.031 eV in rev-vdW-DF2 (3%). In the 38 quickest of 64 cases that were repeated whole, r²SCAN+rVV10's values differed by a median 0.013 eV (1%). But three of those searches ended with another path or site, and had values up to fourfold, or 1.5 eV, apart. RPBE has no dispersion term, so can put a state that dispersion binds, as it does a large adsorbed molecule, far too high. The methods' agreement is therefore also counted without it. A value “on a cluster” is a hybrid's on the slab, corrected to the named method on a cluster that is cut from it, and so isn't independent of that hybrid's."}], "members": [{"member": "AlN(10-10), with one NH₂ on each top Al and one H on each top N", "note": "Its own record lists a doubt. Its path starts with one bond already parted, for which no saddle was located.", "r²SCAN+rVV10": -0.48, "HSE06-D3(BJ)": -0.39, "rev-vdW-DF2": -0.36, "RPBE": 0.59}, {"member": "GaN(10-10), with one NH₂ on each top Ga and one H on each top N", "note": "Only a later part of the step has a saddle."}, {"member": "Si(100)-(2×1), with one NH₂ and one H on each dimer, and every NH₂ on the same side of the row", "note": "Only a part of the step has a saddle."}, {"member": "amorphous Si₂N₂O with 1.7 NH₂, 3.4 OH and 3.4 NH per nm²", "note": "It lies at whichever site of one amorphous patch its own search chose, so a difference from another member can be that of their sites.", "r²SCAN+rVV10": -0.3, "HSE06-D3(BJ)": -0.14, "rev-vdW-DF2": -0.13, "RPBE": 0.69}, {"member": "amorphous Si₃N₄ with 4.3 NH₂ and 4.3 NH per nm²", "note": "It lies at whichever site of one amorphous patch its own search chose, so a difference from another member can be that of their sites.", "r²SCAN+rVV10": -0.07, "HSE06-D3(BJ)": 0.02, "rev-vdW-DF2": -0.02, "RPBE": 0.7}, {"member": "α-cristobalite SiO₂(101) with 4.9 NH₂ per nm²", "r²SCAN+rVV10": 0.13, "CCSD(T) on a cluster": 0.2, "HSE06-D3(BJ)": 0.26, "rev-vdW-DF2": 0.31, "RPBE": 0.99, "ωB97M-V on a cluster": 0.19}, {"member": "β-Si₃N₄(0001) with 6.0 NH₂ and 6.0 NH per nm²", "note": "Its own record lists a doubt.", "r²SCAN+rVV10": 0.92, "HSE06-D3(BJ)": 1.06, "rev-vdW-DF2": 0.97, "RPBE": 1.7}], "agreement": {"margin": 0.03, "all methods but RPBE and CCSD(T) on a cluster and ωB97M-V on a cluster": {"on_each_member's_sign": {"agree": 4, "disagree": 0, "too_close_to_tell": 1}, "on_each_pair's_order": {"agree": 10, "disagree": 0}}, "all methods": {"on_each_member's_sign": {"agree": 2, "disagree": 3}, "on_each_pair's_order": {"agree": 9, "disagree": 0, "too_close_to_tell": 1}}, "HSE06-D3(BJ) against r²SCAN+rVV10": {"on_each_member's_sign": {"agree": 4, "disagree": 0, "too_close_to_tell": 1}, "on_each_pair's_order": {"agree": 10, "disagree": 0}, "mean_difference": 0.122, "mean_absolute_difference_as_percent_of_the_mean_size": 32.1, "mean_absolute_difference_in_changes_between_members_as_percent_of_their_mean_size": 5.9}, "rev-vdW-DF2 against r²SCAN+rVV10": {"on_each_member's_sign": {"agree": 4, "disagree": 0, "too_close_to_tell": 1}, "on_each_pair's_order": {"agree": 10, "disagree": 0}, "mean_difference": 0.114, "mean_absolute_difference_as_percent_of_the_mean_size": 30.0, "mean_absolute_difference_in_changes_between_members_as_percent_of_their_mean_size": 11.8}, "RPBE against r²SCAN+rVV10": {"on_each_member's_sign": {"agree": 2, "disagree": 3}, "on_each_pair's_order": {"agree": 9, "disagree": 0, "too_close_to_tell": 1}, "mean_difference": 0.894, "mean_absolute_difference_as_percent_of_the_mean_size": 235.3, "mean_absolute_difference_in_changes_between_members_as_percent_of_their_mean_size": 25.1}}}, {"quantity": "the reaction energy, in eV", "methods_and_checks": [{"for": ["AlN(10-10), with one NH₂ on each top Al and one H on each top N", "GaN(10-10), with one NH₂ on each top Ga and one H on each top N", "Si(100)-(2×1), with one NH₂ and one H on each dimer, and every NH₂ on the same side of the row", "amorphous Si₂N₂O with 1.7 NH₂, 3.4 OH and 3.4 NH per nm²", "amorphous Si₃N₄ with 4.3 NH₂ and 4.3 NH per nm²", "β-Si₃N₄(0001) with 6.0 NH₂ and 6.0 NH per nm²"], "about": "Plane-wave PAW DFT on slabs in VASP 6.6.1, with no zero-point terms. A learned potential proposed the structures, r²SCAN+rVV10 converged them, and any other method is a single point on those. This sort of step hasn't been checked against measurements. Where 17 of our saddles' energies from the gas were set against experiments, mostly for small molecules on silicon and metals, r²SCAN+rVV10 was off by 0.38 eV on average (70% of their mean size), and too low in 16. On the same structures the error was 0.30 eV (55%) in rev-vdW-DF2, 0.28 eV (51%) in RPBE. These checks, and any counts of repeated searches, are from calculations in our DFT code, another code. On our DFT code's structures for 81 cases, VASP's barriers and energies differed from that code's by a mean 0.016 eV in r²SCAN+rVV10 (1.4% of their mean size), by 0.009 eV or less in HSE06-D3(BJ) and RPBE (under 1%), and by 0.031 eV in rev-vdW-DF2 (3%). In the 38 quickest of 64 cases that were repeated whole, r²SCAN+rVV10's values differed by a median 0.013 eV (1%). But three of those searches ended with another path or site, and had values up to fourfold, or 1.5 eV, apart. RPBE has no dispersion term, so can put a state that dispersion binds, as it does a large adsorbed molecule, far too high. The methods' agreement is therefore also counted without it."}, {"for": ["α-cristobalite SiO₂(101) with 4.9 NH₂ per nm²"], "about": "Plane-wave PAW DFT on slabs in VASP 6.6.1, with no zero-point terms. A learned potential proposed the structures, r²SCAN+rVV10 converged them, and any other method is a single point on those. This sort of step hasn't been checked against measurements. Where 17 of our saddles' energies from the gas were set against experiments, mostly for small molecules on silicon and metals, r²SCAN+rVV10 was off by 0.38 eV on average (70% of their mean size), and too low in 16. On the same structures the error was 0.30 eV (55%) in rev-vdW-DF2, 0.28 eV (51%) in RPBE. These checks, and any counts of repeated searches, are from calculations in our DFT code, another code. On our DFT code's structures for 81 cases, VASP's barriers and energies differed from that code's by a mean 0.016 eV in r²SCAN+rVV10 (1.4% of their mean size), by 0.009 eV or less in HSE06-D3(BJ) and RPBE (under 1%), and by 0.031 eV in rev-vdW-DF2 (3%). In the 38 quickest of 64 cases that were repeated whole, r²SCAN+rVV10's values differed by a median 0.013 eV (1%). But three of those searches ended with another path or site, and had values up to fourfold, or 1.5 eV, apart. RPBE has no dispersion term, so can put a state that dispersion binds, as it does a large adsorbed molecule, far too high. The methods' agreement is therefore also counted without it. A value “on a cluster” is a hybrid's on the slab, corrected to the named method on a cluster that is cut from it, and so isn't independent of that hybrid's."}], "members": [{"member": "AlN(10-10), with one NH₂ on each top Al and one H on each top N", "note": "Its own record lists a doubt.", "r²SCAN+rVV10": -0.97, "HSE06-D3(BJ)": -0.92, "rev-vdW-DF2": -0.89, "RPBE": -0.7}, {"member": "GaN(10-10), with one NH₂ on each top Ga and one H on each top N", "note": "Its own record lists a doubt. Its barrier is out of a deeper well, in which a bond has already changed.", "r²SCAN+rVV10": -0.78, "HSE06-D3(BJ)": -0.71, "rev-vdW-DF2": -0.7, "RPBE": -0.48}, {"member": "Si(100)-(2×1), with one NH₂ and one H on each dimer, and every NH₂ on the same side of the row", "note": "Its own record lists a doubt.", "r²SCAN+rVV10": -0.52, "HSE06-D3(BJ)": -0.46, "rev-vdW-DF2": -0.49, "RPBE": -0.27}, {"member": "amorphous Si₂N₂O with 1.7 NH₂, 3.4 OH and 3.4 NH per nm²", "note": "It lies at whichever site of one amorphous patch its own search chose, so a difference from another member can be that of their sites.", "r²SCAN+rVV10": -0.6, "HSE06-D3(BJ)": -0.55, "rev-vdW-DF2": -0.52, "RPBE": -0.3}, {"member": "amorphous Si₃N₄ with 4.3 NH₂ and 4.3 NH per nm²", "note": "It lies at whichever site of one amorphous patch its own search chose, so a difference from another member can be that of their sites.", "r²SCAN+rVV10": -0.73, "HSE06-D3(BJ)": -0.67, "rev-vdW-DF2": -0.67, "RPBE": -0.46}, {"member": "α-cristobalite SiO₂(101) with 4.9 NH₂ per nm²", "r²SCAN+rVV10": -0.37, "HSE06-D3(BJ)": -0.32, "rev-vdW-DF2": -0.3, "RPBE": -0.18}, {"member": "β-Si₃N₄(0001) with 6.0 NH₂ and 6.0 NH per nm²", "note": "Its own record lists a doubt.", "r²SCAN+rVV10": -0.53, "HSE06-D3(BJ)": -0.48, "rev-vdW-DF2": -0.45, "RPBE": -0.23}], "agreement": {"margin": 0.03, "all methods but RPBE": {"on_each_member's_sign": {"agree": 7, "disagree": 0}, "on_each_pair's_order": {"agree": 18, "disagree": 0, "too_close_to_tell": 3}}, "all methods": {"on_each_member's_sign": {"agree": 7, "disagree": 0}, "on_each_pair's_order": {"agree": 18, "disagree": 0, "too_close_to_tell": 3}}, "HSE06-D3(BJ) against r²SCAN+rVV10": {"on_each_member's_sign": {"agree": 7, "disagree": 0}, "on_each_pair's_order": {"agree": 20, "disagree": 0, "too_close_to_tell": 1}, "mean_difference": 0.0557, "mean_absolute_difference_as_percent_of_the_mean_size": 8.7, "mean_absolute_difference_in_changes_between_members_as_percent_of_their_mean_size": 3.6}, "rev-vdW-DF2 against r²SCAN+rVV10": {"on_each_member's_sign": {"agree": 7, "disagree": 0}, "on_each_pair's_order": {"agree": 18, "disagree": 0, "too_close_to_tell": 3}, "mean_difference": 0.0686, "mean_absolute_difference_as_percent_of_the_mean_size": 10.7, "mean_absolute_difference_in_changes_between_members_as_percent_of_their_mean_size": 7.9}, "RPBE against r²SCAN+rVV10": {"on_each_member's_sign": {"agree": 7, "disagree": 0}, "on_each_pair's_order": {"agree": 18, "disagree": 0, "too_close_to_tell": 3}, "mean_difference": 0.269, "mean_absolute_difference_as_percent_of_the_mean_size": 41.8, "mean_absolute_difference_in_changes_between_members_as_percent_of_their_mean_size": 18.3}}}, {"quantity": "the adsorption energy, in eV", "methods_and_checks": [{"for": ["GaN(10-10), with one NH₂ on each top Ga and one H on each top N", "Si(100)-(2×1), with one NH₂ and one H on each dimer, and every NH₂ on the same side of the row", "amorphous Si₂N₂O with 1.7 NH₂, 3.4 OH and 3.4 NH per nm²", "amorphous Si₃N₄ with 4.3 NH₂ and 4.3 NH per nm²", "β-Si₃N₄(0001) with 6.0 NH₂ and 6.0 NH per nm²"], "about": "Plane-wave PAW DFT on slabs in VASP 6.6.1, with no zero-point terms. A learned potential proposed the structures, r²SCAN+rVV10 converged them, and any other method is a single point on those. This sort of step hasn't been checked against measurements. Where 17 of our saddles' energies from the gas were set against experiments, mostly for small molecules on silicon and metals, r²SCAN+rVV10 was off by 0.38 eV on average (70% of their mean size), and too low in 16. On the same structures the error was 0.30 eV (55%) in rev-vdW-DF2, 0.28 eV (51%) in RPBE. These checks, and any counts of repeated searches, are from calculations in our DFT code, another code. On our DFT code's structures for 81 cases, VASP's barriers and energies differed from that code's by a mean 0.016 eV in r²SCAN+rVV10 (1.4% of their mean size), by 0.009 eV or less in HSE06-D3(BJ) and RPBE (under 1%), and by 0.031 eV in rev-vdW-DF2 (3%). In the 38 quickest of 64 cases that were repeated whole, r²SCAN+rVV10's values differed by a median 0.013 eV (1%). But three of those searches ended with another path or site, and had values up to fourfold, or 1.5 eV, apart. RPBE has no dispersion term, so can put a state that dispersion binds, as it does a large adsorbed molecule, far too high. The methods' agreement is therefore also counted without it."}, {"for": ["α-cristobalite SiO₂(101) with 4.9 NH₂ per nm²"], "about": "Plane-wave PAW DFT on slabs in VASP 6.6.1, with no zero-point terms. A learned potential proposed the structures, r²SCAN+rVV10 converged them, and any other method is a single point on those. This sort of step hasn't been checked against measurements. Where 17 of our saddles' energies from the gas were set against experiments, mostly for small molecules on silicon and metals, r²SCAN+rVV10 was off by 0.38 eV on average (70% of their mean size), and too low in 16. On the same structures the error was 0.30 eV (55%) in rev-vdW-DF2, 0.28 eV (51%) in RPBE. These checks, and any counts of repeated searches, are from calculations in our DFT code, another code. On our DFT code's structures for 81 cases, VASP's barriers and energies differed from that code's by a mean 0.016 eV in r²SCAN+rVV10 (1.4% of their mean size), by 0.009 eV or less in HSE06-D3(BJ) and RPBE (under 1%), and by 0.031 eV in rev-vdW-DF2 (3%). In the 38 quickest of 64 cases that were repeated whole, r²SCAN+rVV10's values differed by a median 0.013 eV (1%). But three of those searches ended with another path or site, and had values up to fourfold, or 1.5 eV, apart. RPBE has no dispersion term, so can put a state that dispersion binds, as it does a large adsorbed molecule, far too high. The methods' agreement is therefore also counted without it. A value “on a cluster” is a hybrid's on the slab, corrected to the named method on a cluster that is cut from it, and so isn't independent of that hybrid's."}], "members": [{"member": "GaN(10-10), with one NH₂ on each top Ga and one H on each top N", "note": "Its own record lists a doubt. Its path starts with one bond already parted, for which no saddle was located. Its barrier is out of a deeper well, in which a bond has already changed.", "r²SCAN+rVV10": -0.53, "HSE06-D3(BJ)": -0.48, "rev-vdW-DF2": -0.42, "RPBE": 0.1}, {"member": "Si(100)-(2×1), with one NH₂ and one H on each dimer, and every NH₂ on the same side of the row", "note": "Its own record lists a doubt.", "r²SCAN+rVV10": -0.7, "HSE06-D3(BJ)": -0.68, "rev-vdW-DF2": -0.68, "RPBE": -0.23}, {"member": "amorphous Si₂N₂O with 1.7 NH₂, 3.4 OH and 3.4 NH per nm²", "note": "It lies at whichever site of one amorphous patch its own search chose, so a difference from another member can be that of their sites.", "r²SCAN+rVV10": -0.99, "HSE06-D3(BJ)": -0.95, "rev-vdW-DF2": -0.92, "RPBE": -0.28}, {"member": "amorphous Si₃N₄ with 4.3 NH₂ and 4.3 NH per nm²", "note": "It lies at whichever site of one amorphous patch its own search chose, so a difference from another member can be that of their sites.", "r²SCAN+rVV10": -1.02, "HSE06-D3(BJ)": -1.0, "rev-vdW-DF2": -0.94, "RPBE": -0.27}, {"member": "α-cristobalite SiO₂(101) with 4.9 NH₂ per nm²", "r²SCAN+rVV10": -0.77, "CCSD(T) on a cluster": -0.74, "HSE06-D3(BJ)": -0.75, "rev-vdW-DF2": -0.71, "RPBE": -0.21, "ωB97M-V on a cluster": -0.73}, {"member": "β-Si₃N₄(0001) with 6.0 NH₂ and 6.0 NH per nm²", "note": "Its own record lists a doubt.", "r²SCAN+rVV10": -0.78, "HSE06-D3(BJ)": -0.75, "rev-vdW-DF2": -0.72, "RPBE": -0.33}], "agreement": {"margin": 0.03, "all methods but RPBE and CCSD(T) on a cluster and ωB97M-V on a cluster": {"on_each_member's_sign": {"agree": 6, "disagree": 0}, "on_each_pair's_order": {"agree": 12, "disagree": 0, "too_close_to_tell": 3}}, "all methods": {"on_each_member's_sign": {"agree": 5, "disagree": 1}, "on_each_pair's_order": {"agree": 10, "disagree": 2, "too_close_to_tell": 3}}, "HSE06-D3(BJ) against r²SCAN+rVV10": {"on_each_member's_sign": {"agree": 6, "disagree": 0}, "on_each_pair's_order": {"agree": 13, "disagree": 0, "too_close_to_tell": 2}, "mean_difference": 0.03, "mean_absolute_difference_as_percent_of_the_mean_size": 3.8, "mean_absolute_difference_in_changes_between_members_as_percent_of_their_mean_size": 6.6}, "rev-vdW-DF2 against r²SCAN+rVV10": {"on_each_member's_sign": {"agree": 6, "disagree": 0}, "on_each_pair's_order": {"agree": 12, "disagree": 0, "too_close_to_tell": 3}, "mean_difference": 0.0667, "mean_absolute_difference_as_percent_of_the_mean_size": 8.4, "mean_absolute_difference_in_changes_between_members_as_percent_of_their_mean_size": 15.6}, "RPBE against r²SCAN+rVV10": {"on_each_member's_sign": {"agree": 5, "disagree": 1}, "on_each_pair's_order": {"agree": 10, "disagree": 2, "too_close_to_tell": 3}, "mean_difference": 0.595, "mean_absolute_difference_as_percent_of_the_mean_size": 74.5, "mean_absolute_difference_in_changes_between_members_as_percent_of_their_mean_size": 68.8}}}]}